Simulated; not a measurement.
{"formula": "BaCo(PO4)2", "space_group": "C2/m", "property": "vacancy", "of": {"defect": "Ba vacancy", "charge": 0}, "method": {"name": "r²SCAN+U (U = 2.3 eV on Co) supercell, relaxed in a fixed cell", "program": "dft", "known_error": ""}, "notes": ["Only the neutral defect was calculated, though in a crystal with a gap a charged one may cost less.", "The remaining notes are on the crystal's structure and ground state.", "In our tests on oxides, the gap in r²SCAN with a U missed measured ones by 0.5 eV on average, and was about as often too wide as too narrow.", "r²SCAN+U can choose the wrong magnetic order, or give one to a crystal that really has none."], "caution": "Some of these results are doubtful; see the notes after them.", "values": {"formation_energy_with_its_atom_put_in_its_element_eV": null, "element_as": null, "change_of_net_moment_muB": null}, "structure": {"cell": {"a": 7.797, "b": 5.1, "c": 7.704, "beta": 95.92}, "sites": [["Ba", "2a", 0, 0, 0], ["Co", "2c", 0, 0, 0.5], ["P", "4i", 0.3744, 0, 0.6925], ["O", "4i", 0.2332, 0, 0.5372], ["O", "4i", 0.3188, 0, 0.8754], ["O", "8j", 0.0123, 0.2519, 0.3223]], "relaxed_in": "r²SCAN+U (U = 2.3 eV on Co)", "starting_structure": "a guess, made by putting other elements into a structure that a learned potential had relaxed, and scaling its cell"}, "ground_state": {"method": "r²SCAN+U", "program": "dft", "energy_above_hull_meV_per_atom": 79, "magnetic_order": "antiferromagnetic"}, "notes_on_the_results": {"notes": ["Those differ slightly, which adds to the error of any difference between the runs, and can by itself fail a check.", "Its energy isn't settled. Of the 74 atoms over 5.1 Å away, it moves 5 by more than the 0.5 Å that is allowed. The largest such move is O's 1.09 Å, so the supercell may be too small for it, or the crystal unstable. With the atom put back, the supercell doesn't return to the crystal's state, but stays 4.99 eV above it. It changes the moments of atoms over 5.1 Å away by up to 1.0 μB, so the supercell has left the crystal's magnetic state. It changes how the orbitals are filled over 5.1 Å away, so the supercell has left the crystal's state. In a supercell of 120 atoms that repeats every 11.3 Å, the calculation gave 11.50 eV for the vacancy, against bcc Ba (space group Im-3m). Relaxed again without the vacancy, the supercell stays 4.99 eV above the undistorted crystal, so the vacancy is set against the undistorted one, with only 0.05 eV taken off for that. The cell's net moment changed by 2.00 μB. A lone vacancy's energy in this crystal may be very different, so nothing here counts as a value. A learned potential (PET-OMat) gave DFT its first guess. Two further starting structures for DFT had a new bond between two of the vacancy's anions. Those gave no clearly lower form."]}, "run_times": {"this_property": ["The learned potential PET-OMat, relaxations of a supercell with a vacancy (119 atoms, 1 defect position): 5.6 min on 16 vCPUs (AMD EPYC).", "r²SCAN+U relaxation in a fixed cell, 11 runs (119 atoms, 8 k-points, spin-polarised): from 5.0 min (5 steps) to 30 min (20 steps) on 16 vCPUs (Intel Xeon), summing to 2.8 h.", "r²SCAN+U single point, 4 runs (spin-polarised): from 15 s (24 atoms, 40 k-points) to 33 min (120 atoms, 36 k-points) on 16 vCPUs (Intel Xeon), summing to 51 min.", "r²SCAN+U relaxation in a fixed cell, with its SCF unconverged, 3 runs (8 k-points, spin-polarised): from 21 min (120 atoms) to 70 min (119 atoms, 3 steps) on 16 vCPUs (Intel Xeon), summing to 2.0 h.", "r²SCAN+U relaxation in a fixed cell, 2 runs (8 k-points, spin-polarised): 4.3 h (119 atoms, 17 steps) and 4.6 h (120 atoms, 12 steps) on 32 vCPUs.", "Together these used 375 vCPU-hours.", "Its runs, timed or not, include those on the perfect crystal, but not any shared ones behind its element's energy."]}}